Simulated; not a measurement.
{"formula": "La3CoZn", "space_group": "C2/m", "property": "plasma frequency and Fermi velocity", "method": {"name": "r²SCAN", "program": "The DFT code and BoltzTraP2 26.3.1", "known_error": "In our tests on 28 metals, its plasma frequencies missed the measured ones by 13% in the median and were mostly too high, most of all in the magnets Fe and FeSn, at 1.7 and 2.6 times the measured."}, "notes": ["BoltzTraP2 interpolated the bands from 13208 irreducible k-points. The sums over the Fermi surface are at 300 K, without spin–orbit coupling. The plasma frequency is Drude's, unscreened. All electrons are taken to have one mean free path λ, which isn't calculated. Correlations that make electrons heavier are left out.", "The remaining notes are on the crystal's structure and ground state.", "r²SCAN puts the magnetic metals Cr, Fe and Co too low in energy beside many of their compounds, so one that has been made can seem unstable, most of all where that element is among its competing phases."], "structure": {"cell": {"a": 11.533, "b": 5.323, "c": 9.43, "beta": 112.7}, "sites": [["La", "4i", 0.115, 0, 0.2665], ["La", "4i", 0.1563, 0, 0.649], ["La", "4i", 0.3749, 0, 0.0765], ["Co", "4i", 0.0921, 0, 0.9397], ["Zn", "4i", 0.4161, 0, 0.5532]], "relaxed_in": "r²SCAN", "starting_structure": "a calculated one from the Alexandria database"}, "values": {"plasma_frequency_eV": 2.16, "rms_fermi_velocity_1e5_m_per_s": 2.69, "resistivity_times_mean_free_path_1e-16_ohm_m2": 30.5, "lowest_plasma_frequency_eV": 1.85, "highest_plasma_frequency_eV": 2.34, "resistivity_times_mean_free_path_along_best_axis_1e-16_ohm_m2": 27.1, "resistivity_times_mean_free_path_along_worst_axis_1e-16_ohm_m2": 39.6}, "ground_state": {"method": "r²SCAN", "program": "dft", "energy_above_hull_meV_per_atom": 57, "magnetic_order": "none"}, "notes_on_the_results": {"notes": ["The plasma frequency is 2.34 eV at 3° from [101], 2.27 along b and 1.85 at 10° from [10−1], with a root mean square of 2.16. On their own k-mesh, these sums have 0.66 states per eV and atom at the Fermi level.", "The resistivity times λ is 27.1 × 10⁻¹⁶ Ω m² along b, 27.5 at 2° from [101] and 39.6 at 10° from [10−1], with a harmonic mean of 30.5."]}, "run_times": {"this_property": ["r²SCAN single point with band energies, 22 runs (10 atoms, 192 k-points): from 16 s (bands at 85 k-points) to 71 s (bands at 1,651 k-points) on 16 vCPUs (AMD EPYC), summing to 18 min.", "BoltzTraP2, band interpolation and Boltzmann transport, 4 runs (10 atoms, 8 bands): from 3 s (85 irreducible k-points) to 14 s (1,691 irreducible k-points) on 4 vCPUs (AMD EPYC), summing to 25 s.", "BoltzTraP2, band interpolation and Boltzmann transport, 2 runs (10 atoms, 8 bands): 2.3 min (4,991 irreducible k-points) and 12 min (13,208 irreducible k-points) on 32 vCPUs (AMD EPYC).", "Together these used 13 vCPU-hours."]}}